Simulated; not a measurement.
{"formula": "La2Pt3In5", "space_group": "Cmc2_1", "property": "electric field gradients and quadrupole couplings", "method": {"name": "r²SCAN", "program": "dft", "known_error": "These runs use's own PAW data, which differ from the ground state's."}, "notes": ["The gradients are for atoms at rest. Vzz is the tensor's principal value of largest size. A coupling is the size of eQVzz/h, for the isotope's tabulated quadrupole moment Q (Stone, IAEA, INDC(NDS)-0833, 2021). A site's number counts its element's sites in the structure's order.", "Spin–orbit coupling is left out, which can move the gradients at and beside Pt and In. In our tests it moved some heavy elements' by next to nothing, and Bi's in Bi₂Se₃ by over half."], "caution": "Some of these results are doubtful; see the notes after them.", "structure": {"cell": {"a": 4.579, "b": 26.755, "c": 7.453}, "sites": [["La", "4a", 0, 0.0241, 0], ["La", "4a", 0, 0.3256, 0.0812], ["Pt", "4a", 0, 0.1093, 0.7612], ["Pt", "4a", 0, 0.2713, 0.5907], ["Pt", "4a", 0, 0.4528, 0.7886], ["In", "4a", 0, 0.0988, 0.3781], ["In", "4a", 0, 0.2067, 0.8885], ["In", "4a", 0, 0.2091, 0.289], ["In", "4a", 0, 0.3743, 0.5322], ["In", "4a", 0, 0.4479, 0.1683]], "relaxed_in": "r²SCAN", "starting_structure": "a calculated one from the Alexandria database"}, "values": {"sites": {"La1": {"Vzz_1e21_V_per_m2": 10.2, "asymmetry": 0.04, "isotope": "139La", "quadrupole_coupling_size_MHz": 50.9, "highest_NQR_line_MHz": 10.9}, "La2": {"Vzz_1e21_V_per_m2": 11.9, "asymmetry": 0.51, "isotope": "139La", "quadrupole_coupling_size_MHz": 59.2, "highest_NQR_line_MHz": 12.4}, "Pt1": {"Vzz_1e21_V_per_m2": 31.1, "asymmetry": 0.06, "Vzz_axis": "at 74° to its shortest bond (to In)"}, "Pt2": {"Vzz_1e21_V_per_m2": -5.37, "asymmetry": 0.91, "Vzz_axis": "along a"}, "Pt3": {"Vzz_1e21_V_per_m2": -7.91, "asymmetry": 0.55, "Vzz_axis": "towards a neighbouring In"}, "In1": {"Vzz_1e21_V_per_m2": 14.6, "asymmetry": 0.46, "isotope": "115In", "quadrupole_coupling_size_MHz": 272, "highest_NQR_line_MHz": 44.6}, "In2": {"Vzz_1e21_V_per_m2": -6.49, "asymmetry": 0.64, "isotope": "115In", "quadrupole_coupling_size_MHz": 121, "highest_NQR_line_MHz": 19.5}, "In3": {"Vzz_1e21_V_per_m2": 7.65, "asymmetry": 0.42, "isotope": "115In", "quadrupole_coupling_size_MHz": 143, "highest_NQR_line_MHz": 23.5}, "In4": {"Vzz_1e21_V_per_m2": -14.5, "asymmetry": 0.5, "isotope": "115In", "quadrupole_coupling_size_MHz": 270, "highest_NQR_line_MHz": 44.1}, "In5": {"Vzz_1e21_V_per_m2": -5.52, "asymmetry": 0.71, "isotope": "115In", "quadrupole_coupling_size_MHz": 103, "highest_NQR_line_MHz": 16.4}}}, "ground_state": {"method": "r²SCAN", "program": "dft", "energy_above_hull_meV_per_atom": 0, "magnetic_order": "none"}, "notes_on_the_results": {"notes": ["At Pt2, a coarser mesh of k-points changes the gradient by 12%.", "By Löwdin's projections in the DFT code, Pt1's d orbitals hold 9.03 electrons, and dxy + dx²−y² − (dxz + dyz)/2 − dz² is +0.02, with z along the axis of Vzz; Pt2's d orbitals hold 9.07 electrons, and dxy + dx²−y² − (dxz + dyz)/2 − dz² is +0.03, with z along the axis of Vzz; Pt3's d orbitals hold 9.04 electrons, and dxy + dx²−y² − (dxz + dyz)/2 − dz² is −0.04, with z along the axis of Vzz. These counts move charge from anions to cations, so they compare only between sites with like neighbours, and to about 0.03 electron. A positive imbalance makes Vzz more positive, but uneven p orbitals, which aren't counted, often outweigh it.", "The gradient at Pt1, Pt2 and Pt3 is what is left of large parts that cancel.", "At La1, La2, In1, In2, In3, In4 and In5, a coarser mesh of k-points may change the gradient by up to a quarter, or by 0.04 × 10²¹ V/m² where it is small.", "We haven't compared a gradient at Pt1, Pt2 and Pt3 with measurement, so the known error doesn't cover it.", "Where the asymmetry is near 1, Vzz's sign and axis say little."]}, "run_times": {"this_property": ["r²SCAN single point with electric field gradients (20 atoms, 450 k-points): 2.6 min on 4 vCPUs (Intel Xeon).", "r²SCAN single point with electric field gradients on a coarser k-mesh as a check (20 atoms, 288 k-points): 2.4 min on 4 vCPUs (Intel Xeon).", "r²SCAN single point (20 atoms, 288 k-points): 1.7 min on 16 vCPUs (Intel Xeon).", "Together these used 48 vCPU-minutes."]}}